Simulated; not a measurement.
{"formula": "GdRh2Si2", "space_group": "I4/mmm", "property": "orbital make-up of the electronic states", "method": {"name": "r²SCAN, with Löwdin's projections of the states", "program": "our DFT code", "known_error": "In our tests on 61 crystals, our DFT code and VASP agreed within 0.05 eV on a centre and 1 point on a share nine times in ten, but another choice of orbitals often changes a share by 10 to 60% of itself, and typically moves a centre by 0.1 eV, or by 0.3 for an early metal's d and 0.7 for a metal's p."}, "notes": ["Our DFT code projects the states on free atoms' orbitals, made orthogonal by Löwdin's method, and our own script averages over energy, so counts and shares are approximate.", "A shell's centre is the mean energy of the middle 80% of its filled states, over all its element's atoms, and its marks are the means around their 10% and 90% points. Its count includes its share of the bonds, so a formally empty shell has one too.", "r²SCAN puts Gd's filled 4f states about 3 eV too high, and its empty ones too low.", "Energies are from the Fermi level, and states are counted down to −12 eV, or −17 for Gd 5d and Si 3p. A shell may have gaps between its marks, so its centre is a mean and needn't be a level. Weight in a distant band can pull a mark far out, and the centre too.", "Densities of states are of both spins, and are converged to about 5%, except beside narrow peaks and in dips. Those at the Fermi level are averaged over about 0.1 eV, so beside a steep edge they take in its tail.", "The rest of the states lies in shells that aren't named, such as most elements' outer s, or in no orbital, as between the atoms. Most metals' empty p shells aren't projected on, so their neighbours' counts and shares take in part of that weight.", "The d shell of Gd is wide enough to take in part of the neighbours' states, so its weight in the filled states and at the Fermi level can be too high.", "These states are calculated without spin–orbit coupling, which would split Gd 4f.", "The remaining notes are on the crystal's structure and ground state.", "r²SCAN can choose the wrong magnetic order in a metal."], "values": {"filled_shells": {"Gd 5d": {"electrons_per_atom": 2.2, "centre_eV": -2.99, "lower_mark_eV": -8.1, "upper_mark_eV": -0.4}, "Gd 4f": {"electrons_per_atom": 7.1, "centre_eV": -5.24, "lower_mark_eV": -5.4, "upper_mark_eV": -5.1}, "Rh 4d": {"electrons_per_atom": 8.3, "centre_eV": -3.46, "lower_mark_eV": -5.7, "upper_mark_eV": -1.7}, "Si 3p": {"electrons_per_atom": 2.8, "centre_eV": -3.99, "lower_mark_eV": -6.5, "upper_mark_eV": -1.2}}, "states_at_the_fermi_level_per_eV_per_atom": 0.25, "mean_states_per_eV_per_atom_in_ranges_from_the_fermi_level": {"−1.5 to 0 eV": 0.43, "−0.3 to 0 eV": 0.31, "0 to 0.3 eV": 0.38, "0 to 1.5 eV": 0.51}, "shares_at_the_fermi_level_percent": {"Rh 4d": 39, "Gd 5d": 28, "Si 3p": 21, "Gd 4f": 2, "the rest": 10}, "states_at_the_fermi_level_per_eV_per_atom_of_its_element": {"Gd 5d": 0.35, "Gd 4f": 0.02, "Rh 4d": 0.24, "Si 3p": 0.13}}, "structure": {"cell": {"a": 4.049, "c": 10.022}, "sites": [["Gd", "2a", 0, 0, 0], ["Rh", "4d", 0, 0.5, 0.25], ["Si", "4e", 0, 0, 0.3765]], "relaxed_in": "r²SCAN", "starting_structure": "a calculated one from the Materials Project"}, "ground_state": {"method": "r²SCAN", "program": "our DFT code", "energy_above_hull_meV_per_atom": 0, "magnetic_order": "antiferromagnetic"}, "notes_on_the_results": {"notes": ["Within 1.5 eV of the Fermi level the density of states, per eV and atom and averaged over about 0.1 eV, is highest (0.69) at +0.85 eV. Within 1.5 eV of the Fermi level it is lowest (0.23) at −0.05 eV."]}, "run_times": {"this_property": ["Our DFT code, r²SCAN single point with density of states (10 atoms, 324 k-points, 1,792-point k-mesh for the density of states, spin-polarised): 31 s on 16 vCPUs (AMD EPYC)."]}}